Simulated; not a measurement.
{"film": "amorphous In–Ga–Zn oxide (In:Ga:Zn = 3:1:1)", "defect": "an oxygen vacancy", "method": "Plane-wave PAW DFT in VASP 6.6.1, with the potentials In_d, Ga_d_GW, Zn, O and H, at 450 eV, in a periodic amorphous cell of about 72 metal atoms, made self-consistent at the one k-point (¼, ¼, ¼). Each run begins with a rough one in PBEsol, which in a charged cell gives a BRMIX warning, as it starts from neutral atoms. Every run is a single point at a structure that r²SCAN relaxed in our DFT code, in a cell that a learned potential had quenched. A defect's structure is a minimum from a search about one site. It needn't be the lowest there, nor its charge the stable one. The cell has one defect for about 100 O, and a uniform background cancels any charge. Its O are matched to the perfect film's by the least movement, which also names any vacant site, and a distance from the defect is from the nearest of that site and its H. r²SCAN and LAK are meta-GGAs, and HSE06 is a screened hybrid. A shift is a core electron's binding energy, as XPS sees it, less its element's mean in the perfect cell. An initial-state shift has no hole, and is that of the depth of r²SCAN's 1s level, for the metals too. A shift with the hole comes from the cost in total energy of taking an electron from one atom's O 1s, In 3d, Ga 2p or Zn 2p shell and out of the cell, while the valence electrons relax, without spin, and the atoms and the other core electrons are held. That cost less the 1s level's depth is set against its mean over eight O, or two atoms of that metal, drawn at random from the perfect cell, and the difference is added to the initial-state shift. A defect's cell is aligned with the perfect one on the levels of the half of the atoms that lie furthest from the defect. The atoms described are any hydroxyl's O, the nearest metal to any H on metal and, where electrons are trapped, the nearby metal or pair of metals whose spheres gain most s electrons in r²SCAN. Beside an H, those must also match the metals that hold the electrons in our DFT code. If that leaves no O or no metal, the most changed one is added, which is that within 4 Å whose 1s level the defect moves most, up or down. In, Ga and Zn count as bonded to O within 2.65, 2.35 and 2.5 Å, and to H within 2.45, 2.2 and 2.25, and H to O within 1.3.", "film's_making": "The film is modelled by 8 cubic, periodic and stoichiometric cells of 168 atoms, with no surface and no hydrogen of their own. A learned potential cooled each from a melt, at 10 K/ps from 1,900 to 700 K, at no pressure. r²SCAN relaxed the cells to zero pressure, though a cube keeps a shear stress of about 1 GPa, and aged them: it put a vacancy (neutral, and +2) or a proton at each O, or a hydride beside each metal atom, relaxed, undid that and relaxed again, and kept any form that was over 0.04 eV lower with no O–O or metal–metal bond. A wider search can still find lower ones. A sputtered or ALD film isn't made so, and its structure may differ.", "known_errors": "An initial-state shift can have the wrong sign beside a defect: in our first 450 or so defects, r²SCAN's hole added 0.4 to 1.0 eV at a hydroxyl, and took 0.3 to 1.0 eV from a metal with trapped electrons, 0.2 ± 0.1 from a hydride's metal and 0.1 ± 0.2 from an O beside a vacancy. Beside a charged defect that was alone, with no free carriers, the shifts would be roughly 0.2 eV higher for each positive charge and lower for each negative one, which can be 100% of them, and that isn't added. The few drawn atoms leave the zero of the shifts with a hole unsure by about 0.04 eV, or 8% of a shift of 0.5 eV. In five defects' cells, a cutoff of 600 eV or four k-points moved r²SCAN's shifts by at most 0.01 eV, or 2% of their mean size. Between gases, such shifts were within about 5% of those of PySCF with all electrons, though each metal had only two or three gases. No larger cell was tried, and no second code has repeated a film.", "lab_check": "Against hydroxyls' measured O 1s shifts in eight crystalline hydroxides and oxyhydroxides, r²SCAN's were 14% (0.16 eV) off on average, mostly too small, which passes our bar of 25%. LAK's and HSE06's were 12% off. In amorphous InGaZnO₄, ZnGa₂O₄ and ZnAl₂O₄, seven separations of O 1s from a metal's line, less the same in that metal's own oxide, were 92% (0.23 eV) off in r²SCAN, which misses that bar, though the sources themselves scatter by 0.1 to 0.3 eV. The shifts of metal–metal bonds in GaSe and InSe had the right sign and were 33% too small, but are too few for a test. No shift at a vacancy or a hydride was checked.", "series": "XPS shifts: oxygen vacancies in amorphous In–Ga–Zn oxide (In:Ga:Zn = 3:1:1)", "cell": {"name": "cell 5, site 117", "atoms_with_no_defect": "In42 Ga14 Zn14 O98", "side_Å": 13.07, "film's_density_g/cm³": 6.27}, "charge": "+2", "metals_about_the_vacant_site_in_the_perfect_film": "In3", "atoms_within_4_Å_of_the_defect_or_described_below,_by_their_numbers_in_this_cell,_xyz_in_Å": "the vacant site: 0.00 0.00 0.00; In 12: 0.85 -2.04 0.02; In 28: 1.96 1.44 0.32; O 135: 0.73 -1.43 -2.09; O 157: 2.61 -0.61 -0.44; O 103: -1.96 1.44 -1.30; O 70: 1.64 0.76 2.17; O 98: -0.88 -2.44 1.23; O 123: 0.51 3.04 0.04; O 100: -3.01 -0.88 -0.05; In 3: -2.85 1.15 0.64; O 86: -2.15 0.25 2.44; O 115: 1.73 -2.21 1.97; Ga 54: -2.21 -1.53 2.30; In 7: -2.82 -0.58 -2.07; Zn 56: -1.10 3.23 -1.06; Ga 43: 2.66 -1.38 -2.25; In 10: 0.00 0.04 -3.84; O 147: -2.07 2.77 1.79; O 73: 2.93 2.25 -1.31", "atoms": [{"line": "O 1s of atom 135", "is": "the most changed O within 4 Å", "neighbours_(and_how_many_O_each_metal_has)": "Ga at 1.94 Å (4 O), Zn at 2.06 Å (4 O), In at 2.20 Å (5 O), In at 2.40 Å (5 O)", "from_the_defect_Å": 2.63, "in_the_perfect_film": "Ga at 1.89 Å (4 O), Zn at 2.03 Å (4 O), In at 2.23 Å (5 O), In at 2.39 Å (6 O)", "moved_from_there_Å": 0.28, "initial-state_shift_in_r²SCAN_eV": 0.86, "of_which_the_change_from_the_perfect_film_eV": 0.66, "shift_with_the_hole_eV": {"r²SCAN": 0.61, "LAK": 0.63, "HSE06": 0.65}}, {"line": "In 3d of atom 28", "is": "the most changed metal within 4 Å", "neighbours": "O at 1.99, 2.06, 2.18, 2.29 and 2.61 Å; nearest metal In at 3.16 Å", "from_the_defect_Å": 2.46, "in_the_perfect_film": "O at 2.03, 2.07, 2.10, 2.25 and 2.27 Å; nearest metal In at 3.26 Å", "moved_from_there_Å": 0.41, "initial-state_shift_in_r²SCAN_eV": 0.91, "of_which_the_change_from_the_perfect_film_eV": 0.94, "shift_with_the_hole_eV": {"r²SCAN": 0.8, "LAK": 0.8, "HSE06": 0.88}}], "other_atoms_within_4_Å": {"columns": "the atom (and its neighbours), its distance from the defect in Å, its initial-state shift in r²SCAN, and the change in that from the perfect film, in eV", "rows": ["In 12 (5 O, was 6 O) 2.21 1.01 0.69", "O 157 (In3Ga) 2.72 0.79 0.58", "O 103 (In3Zn) 2.76 0.10 0.20", "O 70 (In2Zn) 2.82 -0.07 0.63", "O 98 (In3Ga) 2.87 0.68 0.43", "O 123 (In3Zn) 3.08 0.55 0.17", "O 100 (In3) 3.13 0.16 0.09", "In 3 (6 O, was 5 O) 3.14 0.42 0.43", "O 86 (In2Ga) 3.26 -0.10 -0.06", "O 115 (In4) 3.43 0.26 0.17", "Ga 54 (4 O) 3.54 -0.03 0.06", "In 7 (5 O) 3.54 0.01 0.09", "Zn 56 (4 O) 3.57 0.10 -0.05", "Ga 43 (4 O) 3.75 0.34 0.39", "In 10 (5 O) 3.84 0.22 0.20", "O 147 (In4) 3.89 0.18 -0.11", "O 73 (In3Zn) 3.92 0.31 0.06"]}, "initial-state_shifts_in_r²SCAN_of_the_cell's_97_O": {"mean_change_from_the_perfect_film_of_the_11_within_4_Å_eV": 0.26, "greatest_eV": {"here": 0.86, "at_the_same_sites_in_the_perfect_film": 0.72}, "number_over_+0.8_eV": {"here": 1, "at_the_same_sites_in_the_perfect_film": 0}}, "rough_addition_to_the_shifts_beside_the_defect_if_it_were_alone,_with_no_background_or_free_carriers,_as_a_point_charge_in_the_film's_calculated_static_permittivity_eV": 0.37, "mean_seconds_for_one_hole_on_16_vCPUs,_with_the_last_two_starting_from_r²SCAN's_orbitals": {"the start in PBEsol": 212, "r²SCAN": 298, "LAK": 344, "HSE06": 2005}, "run_times": ["r²SCAN ground state, with core levels and field gradients, in VASP, 2 runs (167 to 168 atoms): 805 to 1,169 s each on 16 vCPUs (AMD EPYC).", "single points with a core hole in r²SCAN, then LAK, then HSE06, in VASP, 2 runs (167 atoms): 2,454 to 3,266 s each on 16 vCPUs (Intel Xeon).", "LAK ground state, with core levels and field gradients, in VASP (167 atoms): 598 s on 16 vCPUs (AMD EPYC).", "HSE06 ground state, with core levels and field gradients, in VASP (167 atoms): 2,522 s on 16 vCPUs (AMD EPYC)."]}